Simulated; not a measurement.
{"subject": "A step of wet etching: the Ge–O bond of GeF₃–OGe(OH)₃, attacked in water by H₂O₂, keeping its O–O bond, with 3 further water molecules", "context": "The cluster is a free molecule that stands for one site of GeO₂, with no lattice to hold it. The etchant is met in peroxide baths. Clusters and etchants are crossed systematically, so this needn't be a workable etch, and one step's rate isn't a film's etch rate.", "cluster_smiles": "[OH][Ge]([OH])([OH])[O:2][Ge:1]([F])([F])[F]", "etchant_smiles": "[OH:3]O", "numbered_atoms": "1 is the centre, 2 leaves it, and 3 or an atom like it attacks. Protons on N, O, S and halogens are free to move, so the names are of the starting forms.", "total_charge": 0, "method": {"search": "A learned potential (OrbMol-v2), with a correction for the solvent that we fitted to DFT, searched at random for the complexes, intermediates and saddles, with protons passing directly or by way of the other molecules. It kept only paths on which the named etchant breaks the named bond, though a water may bind the centre too, and which leave the cluster's other bonds whole. So an attack by another of the molecules, on another bond or on a capping group may be faster. Most of that search ran on a quicker network that we taught to copy the potential, which then refined the lowest. All structures are closed shells, so no path by way of radicals, or of the solid's own electrons and holes, was searched.", "structures_and_vibrations": "B3LYP-D4 in PySCF, in a C-PCM continuum of water with SMD's radii (but at least 2 Å for metals), then converged the lowest candidates, followed each saddle downhill to both its ends by relaxations in short steps, and gave the vibrations, by differences of its forces. Its basis is def2-SVP on H to F, and def2-TZVP on heavier atoms without the main groups' f functions, with diffuse functions on N, chalcogens and halogens. Every structure, vibration and energy here is from DFT or beyond. ", "energies": "Final energies are single points by PySCF, in the def2-TZVPD basis with density fitting, in SMD's continuum of water at 25 °C, with SMD18's radii for Br and I and at least 2 Å for each metal. Elements past Kr have def2's scalar-relativistic core potentials, and there is no other relativity, no spin–orbit coupling and no counterpoise correction. The second continuum is C-PCM, with 1.2 times the van der Waals radii (1.32 Å for H, and at least 2.4 Å for metals) and no surface tensions. The values in a vacuum are on the same structures. There most ions with two or more negative charges don't bind their last electrons, which only the basis holds in. CCSD(T) is a composite estimate of its basis limit in a vacuum, with ωB97M-V's solvation energy added: Hartree–Fock in quadruple zeta, MP2's correlation extrapolated from triple and quadruple zeta (both by PySCF), and Psi4's DLPNO-CCSD(T) less its local MP2 in triple zeta, with its normal cut-offs, but for a tight one on pairs and looser ones on triples. The bases are jun-cc-pV(n+d)Z for H, B to F and Al to Cl, cc-pwCVnZ for the d block, and aug-cc-pwCVnZ less its highest diffuse shell for the heavier p block, with core potentials from Cu on. The d block's outer cores and the heavier p block's d shells are correlated, and other cores are frozen. On 14 small reactions of ours, the local approximation was 0.014 eV (0.6% of their mean size) from canonical CCSD(T) on average, and at most 0.04 eV (3%), and bound every complex a little too weakly.", "charges_and_bond_orders": "Charges, Wiberg's bond orders (both in intrinsic atomic orbitals) and frontier levels are ωB97M-V's in SMD. Atoms are numbered by their lines in that point's own structure, and angles are in degrees.", "free_energies": "A free energy adds to each method's energy the zero-point and thermal terms of a rigid rotor and harmonic oscillator, with Grimme's free-rotor entropy for soft modes, at 1 mol/L. Each state is the lowest arrangement that was found for it, with no symmetry number or entropy of conformers, so values are for one bond. Changes of conformer and of hydrogen bonds, the moves of protons away from an intermediate's centre or within the reactants' and products' complexes, and a metal's uptake of water are all taken to be fast.", "barriers_and_rates": "The barrier is the largest rise in free energy along the path, from the separate reactants, their complex, or any intermediate that is reached before that rise's top. B3LYP-D4, with estimated thermal terms, judges which minima off the path are so reached. But where such a minimum seemed deep enough to raise the barrier, and its way in lay within about 30 kJ/mol of that top, ωB97M-V at 25 °C settles it for all methods. Every method's barrier is along the path that is lowest by ωB97M-V, which needn't be its own lowest. Rates are Eyring's, with no tunnelling or recrossing. The continuum is that of pure water at 25 °C at every temperature, which is a rough stand-in for a hot or concentrated bath, and its own entropy is counted in the energy. Bringing molecules together costs a gas's entropy here, so a barrier from the separate reactants probably grows too fast with temperature, by roughly 15 kJ/mol in 100 K, and these rates give no reliable activation energy."}, "known_errors": "These calculations missed their check against measurements, in every method. On 31 measured rates of molecules in water, ωB97M-V's barriers are 13 kJ/mol (17%) off on average, which is over a hundredfold in rate. It orders 49 of 53 clearly different pairs of molecules' rates rightly, but its differences are about as far off as the measured ones are large. Against 19 etch rates of Si, Ge and their compounds, each taken as one site's barrier, it's 27 kJ/mol (30%) off, and orders only 16 of 21 clear pairs rightly, so it doesn't predict selectivities. Its 22 activation energies are 30 kJ/mol (51%) too low on average. No molecule tested an oxidation, fluoride's attack on Si, or any bond of Si or Ge but Si–O, and nothing tested HfO₂, ZrO₂, a low-k film or any III–V compound but AlN. In our own tests, three new searches in place of the one, with an earlier and less thorough way of following them up, moved 102 barriers by 4 kJ/mol (6%) on average, 13 of them by over 10, and by at most 26. Converging and vibrating the structures again in a triple-zeta basis on every atom moved 21 smaller cases' barriers by 1.2 kJ/mol (1.4%) on average, and by at most 4. The forces leave out the grid's response. Adding it, on a finer grid, moved 34 structures' free energies by 0.3 kJ/mol on average (0.4% of a typical barrier), and by at most 3.", "separate_reactants": {"about": "The zero of every level is the cluster alone at 1 mol/L, and the etchant together with its waters at 1 mol/L, each in the continuum.", "cluster": {"centre": "Ge6", "centre's_charge": 2.01, "centre's_neighbours": [{"atoms": "Ge6–O5", "group": "O(Ge), which leaves", "length_ang": 1.719, "bond_order": 0.86, "charge": -0.92, "hydrogen_bonds_accepted": 0}, {"atoms": "Ge6–F7", "group": "F", "length_ang": 1.729, "bond_order": 0.68, "charge": -0.54, "hydrogen_bonds_accepted": 0, "angle_from_the_leaving_atom": 109}, {"atoms": "Ge6–F8", "group": "F", "length_ang": 1.732, "bond_order": 0.67, "charge": -0.54, "hydrogen_bonds_accepted": 0, "angle_from_the_leaving_atom": 114}, {"atoms": "Ge6–F9", "group": "F", "length_ang": 1.732, "bond_order": 0.67, "charge": -0.54, "hydrogen_bonds_accepted": 0, "angle_from_the_leaving_atom": 114}], "highest_filled_eV": -11.816, "lowest_empty_eV": -0.016}, "etchant_with_its_waters": {"molecules": "H₂O₂ + 3 H₂O", "highest_filled_eV": -10.452}}, "mechanism": "associative: the centre takes a new group, and the bond breaks afterwards", "lowest_path_found": [{"point": "the reactants' complex", "molecules": "Ge₂H₃O₄F₃ + H₂O₂ + 3 H₂O", "free_energy_at_25_C_kJ_per_mol": {"ωB97M-V": 26.6, "PBE0-D3(BJ)": 20.8, "r²SCAN-D4": 18.9, "LC-ωPBE-D3(BJ)": 30.2, "ωB97M-V in C-PCM": 33.7}, "energy_without_thermal_terms_by_ωB97M-V_kJ_per_mol": -42.5, "centre": "Ge6", "centre's_charge": 2.0, "centre's_neighbours": [{"atoms": "Ge6–O5", "group": "O(Ge), which leaves", "length_ang": 1.722, "bond_order": 0.86, "charge": -0.91, "hydrogen_bonds_accepted": 1}, {"atoms": "Ge6–F7", "group": "F", "length_ang": 1.73, "bond_order": 0.69, "charge": -0.53, "hydrogen_bonds_accepted": 0, "angle_from_the_leaving_atom": 115}, {"atoms": "Ge6–F8", "group": "F", "length_ang": 1.727, "bond_order": 0.69, "charge": -0.54, "hydrogen_bonds_accepted": 0, "angle_from_the_leaving_atom": 110}, {"atoms": "Ge6–F9", "group": "F", "length_ang": 1.74, "bond_order": 0.65, "charge": -0.53, "hydrogen_bonds_accepted": 1, "angle_from_the_leaving_atom": 114}]}, {"point": "held point 1", "what": "No lower saddle was found for this part, in which Ge6–O11 forms. In its place this is the structure relaxed with Ge6–O11 held apart, from which DFT falls to the bonded side when it's let go.", "force_left_on_that_bond_eV_per_ang": 0.06, "free_energy_at_25_C_kJ_per_mol": {"ωB97M-V": 23.3, "PBE0-D3(BJ)": 21.0, "r²SCAN-D4": 15.9, "LC-ωPBE-D3(BJ)": 29.0, "ωB97M-V in C-PCM": 30.5}, "energy_without_thermal_terms_by_ωB97M-V_kJ_per_mol": -45.8, "note": "By ωB97M-V, with the thermal terms, it lies under a neighbouring minimum, and so is no barrier from that side.", "centre": "Ge6", "centre's_charge": 1.99, "centre's_neighbours": [{"atoms": "Ge6–O5", "group": "O(Ge), which leaves", "length_ang": 1.723, "bond_order": 0.87, "charge": -0.91, "hydrogen_bonds_accepted": 1}, {"atoms": "Ge6–F7", "group": "F", "length_ang": 1.728, "bond_order": 0.69, "charge": -0.54, "hydrogen_bonds_accepted": 0, "angle_from_the_leaving_atom": 110}, {"atoms": "Ge6–F8", "group": "F", "length_ang": 1.731, "bond_order": 0.68, "charge": -0.54, "hydrogen_bonds_accepted": 0, "angle_from_the_leaving_atom": 115}, {"atoms": "Ge6–F9", "group": "F", "length_ang": 1.74, "bond_order": 0.66, "charge": -0.53, "hydrogen_bonds_accepted": 1, "angle_from_the_leaving_atom": 114}, {"atoms": "Ge6–O11", "group": "OH(O)", "length_ang": 3.458, "bond_order": 0, "charge": -0.43, "hydrogen_bonds_accepted": 0, "angle_from_the_leaving_atom": 67}]}, {"point": "intermediate 1", "what": "an adduct", "molecules": "Ge₂H₅O₆F₃ + 3 H₂O", "free_energy_at_25_C_kJ_per_mol": {"ωB97M-V": -4.7, "PBE0-D3(BJ)": -7.9, "r²SCAN-D4": -20.2, "LC-ωPBE-D3(BJ)": -2.4, "ωB97M-V in C-PCM": -2.9}, "energy_without_thermal_terms_by_ωB97M-V_kJ_per_mol": -71.2, "centre": "Ge6", "centre's_charge": 1.9, "centre's_neighbours": [{"atoms": "Ge6–O5", "group": "O(Ge), which leaves", "length_ang": 1.755, "bond_order": 0.77, "charge": -0.93, "hydrogen_bonds_accepted": 0}, {"atoms": "Ge6–F7", "group": "F", "length_ang": 1.787, "bond_order": 0.58, "charge": -0.6, "hydrogen_bonds_accepted": 0, "angle_from_the_leaving_atom": 96}, {"atoms": "Ge6–F8", "group": "F", "length_ang": 1.765, "bond_order": 0.61, "charge": -0.57, "hydrogen_bonds_accepted": 0, "angle_from_the_leaving_atom": 118}, {"atoms": "Ge6–F9", "group": "F", "length_ang": 1.759, "bond_order": 0.63, "charge": -0.57, "hydrogen_bonds_accepted": 0, "angle_from_the_leaving_atom": 117}, {"atoms": "Ge6–O10", "group": "OH(O)", "length_ang": 2.035, "bond_order": 0.39, "charge": -0.37, "hydrogen_bonds_accepted": 0, "angle_from_the_leaving_atom": 97}]}, {"point": "saddle 1", "what": "Between the two ends of its descents, H18 moves from O10 to O12.", "unstable_mode_per_cm": "332i", "that_mode_mostly_changes": ["O12–H18", "O10–H18"], "free_energy_at_25_C_kJ_per_mol": {"ωB97M-V": -5.2, "PBE0-D3(BJ)": -9.9, "r²SCAN-D4": -24.1, "LC-ωPBE-D3(BJ)": -4.2, "ωB97M-V in C-PCM": -1.2}, "energy_without_thermal_terms_by_ωB97M-V_kJ_per_mol": -68.5, "note": "By ωB97M-V, with the thermal terms, it lies under a neighbouring minimum, and so is no barrier from that side.", "centre": "Ge6", "centre's_charge": 1.89, "centre's_neighbours": [{"atoms": "Ge6–O5", "group": "O(Ge), which leaves", "length_ang": 1.764, "bond_order": 0.76, "charge": -0.93, "hydrogen_bonds_accepted": 0}, {"atoms": "Ge6–F7", "group": "F", "length_ang": 1.794, "bond_order": 0.57, "charge": -0.6, "hydrogen_bonds_accepted": 0, "angle_from_the_leaving_atom": 95}, {"atoms": "Ge6–F8", "group": "F", "length_ang": 1.772, "bond_order": 0.6, "charge": -0.58, "hydrogen_bonds_accepted": 0, "angle_from_the_leaving_atom": 117}, {"atoms": "Ge6–F9", "group": "F", "length_ang": 1.765, "bond_order": 0.62, "charge": -0.57, "hydrogen_bonds_accepted": 0, "angle_from_the_leaving_atom": 117}, {"atoms": "Ge6–O10", "group": "OH(O)", "length_ang": 1.986, "bond_order": 0.44, "charge": -0.4, "hydrogen_bonds_accepted": 0, "angle_from_the_leaving_atom": 98}], "other_changing_bonds": [{"atoms": "O10–H18", "length_ang": 1.17, "bond_order": 0.46}, {"atoms": "O12–H18", "length_ang": 1.25, "bond_order": 0.38}]}, {"point": "intermediate 2", "what": "an adduct", "molecules": "Ge₂H₄O₆F₃⁻ + H₃O⁺ + 2 H₂O", "free_energy_at_25_C_kJ_per_mol": {"ωB97M-V": -8.8, "PBE0-D3(BJ)": -12.4, "r²SCAN-D4": -26.6, "LC-ωPBE-D3(BJ)": -5.7, "ωB97M-V in C-PCM": 1.2}, "energy_without_thermal_terms_by_ωB97M-V_kJ_per_mol": -84.8, "centre": "Ge6", "centre's_charge": 1.87, "centre's_neighbours": [{"atoms": "Ge6–O5", "group": "O(Ge), which leaves", "length_ang": 1.773, "bond_order": 0.73, "charge": -0.94, "hydrogen_bonds_accepted": 0}, {"atoms": "Ge6–F7", "group": "F", "length_ang": 1.801, "bond_order": 0.55, "charge": -0.57, "hydrogen_bonds_accepted": 1, "angle_from_the_leaving_atom": 116}, {"atoms": "Ge6–F8", "group": "F", "length_ang": 1.805, "bond_order": 0.56, "charge": -0.61, "hydrogen_bonds_accepted": 0, "angle_from_the_leaving_atom": 94}, {"atoms": "Ge6–F9", "group": "F", "length_ang": 1.78, "bond_order": 0.6, "charge": -0.58, "hydrogen_bonds_accepted": 0, "angle_from_the_leaving_atom": 114}, {"atoms": "Ge6–O11", "group": "O(O)", "length_ang": 1.899, "bond_order": 0.55, "charge": -0.48, "hydrogen_bonds_accepted": 1, "angle_from_the_leaving_atom": 100}]}, {"point": "saddle 2", "what": "Between the two ends of its descents, Ge6–O13 forms.", "unstable_mode_per_cm": "76i", "that_mode_mostly_changes": ["Ge6–O13"], "free_energy_at_25_C_kJ_per_mol": {"ωB97M-V": -2.0, "PBE0-D3(BJ)": 1.1, "r²SCAN-D4": -18.1, "LC-ωPBE-D3(BJ)": 3.6, "ωB97M-V in C-PCM": -4.7}, "energy_without_thermal_terms_by_ωB97M-V_kJ_per_mol": -73.4, "centre": "Ge6", "centre's_charge": 1.84, "centre's_neighbours": [{"atoms": "Ge6–O5", "group": "O(Ge), which leaves", "length_ang": 1.801, "bond_order": 0.68, "charge": -0.93, "hydrogen_bonds_accepted": 0}, {"atoms": "Ge6–F7", "group": "F", "length_ang": 1.792, "bond_order": 0.58, "charge": -0.59, "hydrogen_bonds_accepted": 0, "angle_from_the_leaving_atom": 152}, {"atoms": "Ge6–F8", "group": "F", "length_ang": 1.772, "bond_order": 0.6, "charge": -0.59, "hydrogen_bonds_accepted": 0, "angle_from_the_leaving_atom": 107}, {"atoms": "Ge6–F9", "group": "F", "length_ang": 1.81, "bond_order": 0.55, "charge": -0.6, "hydrogen_bonds_accepted": 0, "angle_from_the_leaving_atom": 92}, {"atoms": "Ge6–O10", "group": "O(O)", "length_ang": 1.897, "bond_order": 0.56, "charge": -0.48, "hydrogen_bonds_accepted": 1, "angle_from_the_leaving_atom": 84}, {"atoms": "Ge6–O13", "group": "OH₂", "length_ang": 2.853, "bond_order": 0.08, "charge": -0.72, "hydrogen_bonds_accepted": 1, "angle_from_the_leaving_atom": 78}]}, {"point": "intermediate 3", "what": "an adduct", "molecules": "Ge₂H₆O₇F₃⁻ + H₃O⁺ + H₂O", "free_energy_at_25_C_kJ_per_mol": {"ωB97M-V": -16.4, "PBE0-D3(BJ)": -11.2, "r²SCAN-D4": -33.5, "LC-ωPBE-D3(BJ)": -10.7, "ωB97M-V in C-PCM": -6.5}, "energy_without_thermal_terms_by_ωB97M-V_kJ_per_mol": -94.2, "centre": "Ge6", "centre's_charge": 1.8, "centre's_neighbours": [{"atoms": "Ge6–O5", "group": "O(Ge), which leaves", "length_ang": 1.827, "bond_order": 0.63, "charge": -0.95, "hydrogen_bonds_accepted": 0}, {"atoms": "Ge6–F7", "group": "F", "length_ang": 1.803, "bond_order": 0.55, "charge": -0.62, "hydrogen_bonds_accepted": 0, "angle_from_the_leaving_atom": 93}, {"atoms": "Ge6–F8", "group": "F", "length_ang": 1.841, "bond_order": 0.5, "charge": -0.6, "hydrogen_bonds_accepted": 1, "angle_from_the_leaving_atom": 173}, {"atoms": "Ge6–F9", "group": "F", "length_ang": 1.808, "bond_order": 0.54, "charge": -0.62, "hydrogen_bonds_accepted": 0, "angle_from_the_leaving_atom": 95}, {"atoms": "Ge6–O11", "group": "O(O)", "length_ang": 1.923, "bond_order": 0.52, "charge": -0.47, "hydrogen_bonds_accepted": 1, "angle_from_the_leaving_atom": 86}, {"atoms": "Ge6–O12", "group": "OH₂", "length_ang": 2.072, "bond_order": 0.35, "charge": -0.67, "hydrogen_bonds_accepted": 1, "angle_from_the_leaving_atom": 91}]}, {"point": "saddle 3", "what": "Between the two ends of its descents, H22 moves from O13 to O5.", "unstable_mode_per_cm": "329i", "that_mode_mostly_changes": ["O5–H22", "O13–H22"], "free_energy_at_25_C_kJ_per_mol": {"ωB97M-V": -19.3, "PBE0-D3(BJ)": -10.5, "r²SCAN-D4": -37.2, "LC-ωPBE-D3(BJ)": -11.9, "ωB97M-V in C-PCM": -7.5}, "energy_without_thermal_terms_by_ωB97M-V_kJ_per_mol": -91.0, "note": "By ωB97M-V, with the thermal terms, it lies under a neighbouring minimum, and so is no barrier from that side.", "centre": "Ge6", "centre's_charge": 1.79, "centre's_neighbours": [{"atoms": "Ge6–O5", "group": "O(Ge), which leaves", "length_ang": 1.901, "bond_order": 0.52, "charge": -0.86, "hydrogen_bonds_accepted": 1}, {"atoms": "Ge6–F7", "group": "F", "length_ang": 1.849, "bond_order": 0.48, "charge": -0.61, "hydrogen_bonds_accepted": 0, "angle_from_the_leaving_atom": 88}, {"atoms": "Ge6–F8", "group": "F", "length_ang": 1.807, "bond_order": 0.54, "charge": -0.62, "hydrogen_bonds_accepted": 0, "angle_from_the_leaving_atom": 89}, {"atoms": "Ge6–F9", "group": "F", "length_ang": 1.823, "bond_order": 0.52, "charge": -0.61, "hydrogen_bonds_accepted": 1, "angle_from_the_leaving_atom": 91}, {"atoms": "Ge6–O10", "group": "O(O)", "length_ang": 1.882, "bond_order": 0.6, "charge": -0.53, "hydrogen_bonds_accepted": 0, "angle_from_the_leaving_atom": 177}, {"atoms": "Ge6–O14", "group": "OH₂", "length_ang": 2.002, "bond_order": 0.41, "charge": -0.68, "hydrogen_bonds_accepted": 0, "angle_from_the_leaving_atom": 88}], "other_changing_bonds": [{"atoms": "O5–H22", "length_ang": 1.271, "bond_order": 0.35}, {"atoms": "O13–H22", "length_ang": 1.154, "bond_order": 0.47}]}, {"point": "intermediate 4", "what": "an adduct", "molecules": "Ge₂H₇O₇F₃ + 2 H₂O", "free_energy_at_25_C_kJ_per_mol": {"ωB97M-V": -36.6, "PBE0-D3(BJ)": -25.6, "r²SCAN-D4": -48.2, "LC-ωPBE-D3(BJ)": -29.4, "ωB97M-V in C-PCM": -36.7}, "energy_without_thermal_terms_by_ωB97M-V_kJ_per_mol": -106.7, "centre": "Ge6", "centre's_charge": 1.83, "centre's_neighbours": [{"atoms": "Ge6–O5", "group": "OH(Ge), which leaves", "length_ang": 1.985, "bond_order": 0.41, "charge": -0.78, "hydrogen_bonds_accepted": 0}, {"atoms": "Ge6–F7", "group": "F", "length_ang": 1.801, "bond_order": 0.56, "charge": -0.61, "hydrogen_bonds_accepted": 0, "angle_from_the_leaving_atom": 176}, {"atoms": "Ge6–F8", "group": "F", "length_ang": 1.795, "bond_order": 0.56, "charge": -0.61, "hydrogen_bonds_accepted": 0, "angle_from_the_leaving_atom": 88}, {"atoms": "Ge6–F9", "group": "F", "length_ang": 1.801, "bond_order": 0.55, "charge": -0.61, "hydrogen_bonds_accepted": 0, "angle_from_the_leaving_atom": 89}, {"atoms": "Ge6–O10", "group": "O(O)", "length_ang": 1.905, "bond_order": 0.54, "charge": -0.51, "hydrogen_bonds_accepted": 0, "angle_from_the_leaving_atom": 82}, {"atoms": "Ge6–O13", "group": "OH₂", "length_ang": 1.97, "bond_order": 0.44, "charge": -0.69, "hydrogen_bonds_accepted": 0, "angle_from_the_leaving_atom": 89}]}, {"point": "saddle 4", "what": "Between the two ends of its descents, H20 moves from O13 to O12.", "unstable_mode_per_cm": "480i", "that_mode_mostly_changes": ["O13–H20", "O12–H20"], "free_energy_at_25_C_kJ_per_mol": {"ωB97M-V": -19.3, "PBE0-D3(BJ)": -12.3, "r²SCAN-D4": -38.1, "LC-ωPBE-D3(BJ)": -12.8, "ωB97M-V in C-PCM": -9.9}, "energy_without_thermal_terms_by_ωB97M-V_kJ_per_mol": -92.5, "note": "By ωB97M-V, with the thermal terms, it lies under a neighbouring minimum, and so is no barrier from that side.", "centre": "Ge6", "centre's_charge": 1.81, "centre's_neighbours": [{"atoms": "Ge6–O5", "group": "OH(Ge), which leaves", "length_ang": 2.004, "bond_order": 0.4, "charge": -0.78, "hydrogen_bonds_accepted": 0}, {"atoms": "Ge6–F7", "group": "F", "length_ang": 1.805, "bond_order": 0.55, "charge": -0.61, "hydrogen_bonds_accepted": 0, "angle_from_the_leaving_atom": 88}, {"atoms": "Ge6–F8", "group": "F", "length_ang": 1.804, "bond_order": 0.55, "charge": -0.61, "hydrogen_bonds_accepted": 0, "angle_from_the_leaving_atom": 178}, {"atoms": "Ge6–F9", "group": "F", "length_ang": 1.8, "bond_order": 0.55, "charge": -0.61, "hydrogen_bonds_accepted": 0, "angle_from_the_leaving_atom": 87}, {"atoms": "Ge6–O10", "group": "O(O)", "length_ang": 1.913, "bond_order": 0.53, "charge": -0.51, "hydrogen_bonds_accepted": 0, "angle_from_the_leaving_atom": 82}, {"atoms": "Ge6–O13", "group": "OH", "length_ang": 1.922, "bond_order": 0.49, "charge": -0.74, "hydrogen_bonds_accepted": 2, "angle_from_the_leaving_atom": 89}], "other_changing_bonds": [{"atoms": "O12–H20", "length_ang": 1.198, "bond_order": 0.42}, {"atoms": "O13–H20", "length_ang": 1.216, "bond_order": 0.41}]}, {"point": "intermediate 5", "what": "an adduct", "molecules": "Ge₂H₆O₇F₃⁻ + H₃O⁺ + H₂O", "free_energy_at_25_C_kJ_per_mol": {"ωB97M-V": -3.8, "PBE0-D3(BJ)": 1.2, "r²SCAN-D4": -20.8, "LC-ωPBE-D3(BJ)": 2.7, "ωB97M-V in C-PCM": 7.6}, "energy_without_thermal_terms_by_ωB97M-V_kJ_per_mol": -83.3, "centre": "Ge6", "centre's_charge": 1.81, "centre's_neighbours": [{"atoms": "Ge6–O5", "group": "OH(Ge), which leaves", "length_ang": 2.097, "bond_order": 0.33, "charge": -0.78, "hydrogen_bonds_accepted": 0}, {"atoms": "Ge6–F7", "group": "F", "length_ang": 1.815, "bond_order": 0.53, "charge": -0.61, "hydrogen_bonds_accepted": 0, "angle_from_the_leaving_atom": 82}, {"atoms": "Ge6–F8", "group": "F", "length_ang": 1.813, "bond_order": 0.54, "charge": -0.62, "hydrogen_bonds_accepted": 0, "angle_from_the_leaving_atom": 175}, {"atoms": "Ge6–F9", "group": "F", "length_ang": 1.808, "bond_order": 0.54, "charge": -0.62, "hydrogen_bonds_accepted": 0, "angle_from_the_leaving_atom": 86}, {"atoms": "Ge6–O10", "group": "O(O)", "length_ang": 1.953, "bond_order": 0.48, "charge": -0.46, "hydrogen_bonds_accepted": 1, "angle_from_the_leaving_atom": 88}, {"atoms": "Ge6–O13", "group": "OH", "length_ang": 1.834, "bond_order": 0.65, "charge": -0.86, "hydrogen_bonds_accepted": 1, "angle_from_the_leaving_atom": 89}]}, {"point": "saddle 5", "what": "Between the two ends of its descents, Ge6–O5 breaks.", "unstable_mode_per_cm": "37i", "that_mode_mostly_changes": ["O5–Ge6"], "free_energy_at_25_C_kJ_per_mol": {"ωB97M-V": 6.8, "PBE0-D3(BJ)": 6.5, "r²SCAN-D4": -10.3, "LC-ωPBE-D3(BJ)": 10.8, "ωB97M-V in C-PCM": 13.1}, "energy_without_thermal_terms_by_ωB97M-V_kJ_per_mol": -67.1, "centre": "Ge6", "centre's_charge": 1.86, "centre's_neighbours": [{"atoms": "Ge6–O5", "group": "OH(Ge), which leaves", "length_ang": 3.285, "bond_order": 0, "charge": -0.86, "hydrogen_bonds_accepted": 0}, {"atoms": "Ge6–F7", "group": "F", "length_ang": 1.785, "bond_order": 0.58, "charge": -0.58, "hydrogen_bonds_accepted": 0, "angle_from_the_leaving_atom": 67}, {"atoms": "Ge6–F8", "group": "F", "length_ang": 1.772, "bond_order": 0.6, "charge": -0.59, "hydrogen_bonds_accepted": 0, "angle_from_the_leaving_atom": 167}, {"atoms": "Ge6–F9", "group": "F", "length_ang": 1.8, "bond_order": 0.56, "charge": -0.61, "hydrogen_bonds_accepted": 0, "angle_from_the_leaving_atom": 75}, {"atoms": "Ge6–O10", "group": "O(O)", "length_ang": 1.926, "bond_order": 0.52, "charge": -0.47, "hydrogen_bonds_accepted": 1, "angle_from_the_leaving_atom": 93}, {"atoms": "Ge6–O13", "group": "OH", "length_ang": 1.8, "bond_order": 0.73, "charge": -0.84, "hydrogen_bonds_accepted": 1, "angle_from_the_leaving_atom": 79}]}, {"point": "the products' complex", "molecules": "GeH₅O₄F₃ + GeH₄O₄ + H₂O", "free_energy_at_25_C_kJ_per_mol": {"ωB97M-V": -19.5, "PBE0-D3(BJ)": -13.8, "r²SCAN-D4": -34.6, "LC-ωPBE-D3(BJ)": -12.1, "ωB97M-V in C-PCM": -11.7}, "energy_without_thermal_terms_by_ωB97M-V_kJ_per_mol": -95.5, "centre": "Ge6", "centre's_charge": 1.82, "centre's_neighbours": [{"atoms": "Ge6–O5", "group": "OH(Ge), which leaves", "length_ang": 4.487, "bond_order": 0, "charge": -0.83, "hydrogen_bonds_accepted": 1}, {"atoms": "Ge6–F7", "group": "F", "length_ang": 1.808, "bond_order": 0.54, "charge": -0.62, "hydrogen_bonds_accepted": 0}, {"atoms": "Ge6–F8", "group": "F", "length_ang": 1.811, "bond_order": 0.54, "charge": -0.62, "hydrogen_bonds_accepted": 0}, {"atoms": "Ge6–F9", "group": "F", "length_ang": 1.827, "bond_order": 0.51, "charge": -0.58, "hydrogen_bonds_accepted": 1}, {"atoms": "Ge6–O10", "group": "O(O)", "length_ang": 1.869, "bond_order": 0.61, "charge": -0.54, "hydrogen_bonds_accepted": 0}, {"atoms": "Ge6–O12", "group": "OH₂", "length_ang": 1.967, "bond_order": 0.44, "charge": -0.68, "hydrogen_bonds_accepted": 0}, {"atoms": "Ge6–O13", "group": "OH₂", "length_ang": 1.988, "bond_order": 0.42, "charge": -0.67, "hydrogen_bonds_accepted": 0}]}], "barrier": {"at_25_C_kJ_per_mol": {"ωB97M-V": 46.6, "PBE0-D3(BJ)": 40.3, "r²SCAN-D4": 42.8, "LC-ωPBE-D3(BJ)": 45.2, "ωB97M-V in C-PCM": 49.7}, "range_over_the_methods_kJ_per_mol": 9.4, "that_range_as_percent_of_ωB97M-V's_barrier": 20, "by_ωB97M-V_it_runs": "from intermediate 9, a side well that is reached more easily than that top, to saddle 5", "its_parts_by_ωB97M-V_kJ_per_mol": {"energy_in_a_vacuum": 86.6, "the_continuum": -35.8, "zero_point_energy": -3.8, "thermal_enthalpy": -0.5, "minus_T_times_entropy": 0.1}, "the_same_rise_by_the_structures'_B3LYP-D4_kJ_per_mol": 37.2}, "rates": [{"celsius": 25, "barrier_by_ωB97M-V_kJ_per_mol": 46.6, "log10_of_the_rate_per_second_with_1_mol_per_L_of_etchant": {"ωB97M-V": 4.6, "PBE0-D3(BJ)": 5.7, "r²SCAN-D4": 5.3, "LC-ωPBE-D3(BJ)": 4.9, "ωB97M-V in C-PCM": 4.1}}, {"celsius": 80, "barrier_by_ωB97M-V_kJ_per_mol": 47.0, "log10_of_the_rate_per_second_with_1_mol_per_L_of_etchant": {"ωB97M-V": 5.9, "PBE0-D3(BJ)": 6.8, "r²SCAN-D4": 6.5, "LC-ωPBE-D3(BJ)": 6.1, "ωB97M-V in C-PCM": 5.3}}], "another_path": {"mechanism": "associative: the centre takes a new group, and the bond breaks afterwards", "points": ["the reactants' complex", {"point": "held point 2", "what": "No lower saddle was found for this part, in which Ge6–O14 forms. In its place this is the structure relaxed with Ge6–O14 held apart, from which DFT falls to the bonded side when it's let go.", "force_left_on_that_bond_eV_per_ang": 0.02, "free_energy_at_25_C_kJ_per_mol": {"ωB97M-V": 23.8, "PBE0-D3(BJ)": 20.4, "r²SCAN-D4": 15.2, "LC-ωPBE-D3(BJ)": 28.8, "ωB97M-V in C-PCM": 29.5}, "energy_without_thermal_terms_by_ωB97M-V_kJ_per_mol": -44.9, "note": "By ωB97M-V, with the thermal terms, it lies under a neighbouring minimum, and so is no barrier from that side.", "centre": "Ge6", "centre's_charge": 1.99, "centre's_neighbours": [{"atoms": "Ge6–O5", "group": "O(Ge), which leaves", "length_ang": 1.724, "bond_order": 0.85, "charge": -0.91, "hydrogen_bonds_accepted": 1}, {"atoms": "Ge6–F7", "group": "F", "length_ang": 1.729, "bond_order": 0.68, "charge": -0.54, "hydrogen_bonds_accepted": 0, "angle_from_the_leaving_atom": 111}, {"atoms": "Ge6–F8", "group": "F", "length_ang": 1.731, "bond_order": 0.68, "charge": -0.54, "hydrogen_bonds_accepted": 0, "angle_from_the_leaving_atom": 115}, {"atoms": "Ge6–F9", "group": "F", "length_ang": 1.732, "bond_order": 0.68, "charge": -0.54, "hydrogen_bonds_accepted": 0, "angle_from_the_leaving_atom": 112}, {"atoms": "Ge6–O14", "group": "OH₂", "length_ang": 3.459, "bond_order": 0, "charge": -0.76, "hydrogen_bonds_accepted": 1, "angle_from_the_leaving_atom": 73}], "other_imaginary_modes_counted_as_real_per_cm": ["21i"]}, {"point": "intermediate 6", "what": "an adduct", "molecules": "Ge₂H₅O₅F₃ + H₂O₂ + 2 H₂O", "free_energy_at_25_C_kJ_per_mol": {"ωB97M-V": -16.2, "PBE0-D3(BJ)": -17.2, "r²SCAN-D4": -26.5, "LC-ωPBE-D3(BJ)": -13.3, "ωB97M-V in C-PCM": -4.2}, "energy_without_thermal_terms_by_ωB97M-V_kJ_per_mol": -90.7, "centre": "Ge6", "centre's_charge": 1.9, "centre's_neighbours": [{"atoms": "Ge6–O5", "group": "O(Ge), which leaves", "length_ang": 1.76, "bond_order": 0.75, "charge": -0.93, "hydrogen_bonds_accepted": 0}, {"atoms": "Ge6–F7", "group": "F", "length_ang": 1.797, "bond_order": 0.57, "charge": -0.6, "hydrogen_bonds_accepted": 0, "angle_from_the_leaving_atom": 94}, {"atoms": "Ge6–F8", "group": "F", "length_ang": 1.772, "bond_order": 0.61, "charge": -0.58, "hydrogen_bonds_accepted": 0, "angle_from_the_leaving_atom": 117}, {"atoms": "Ge6–F9", "group": "F", "length_ang": 1.786, "bond_order": 0.58, "charge": -0.56, "hydrogen_bonds_accepted": 1, "angle_from_the_leaving_atom": 116}, {"atoms": "Ge6–O12", "group": "OH₂", "length_ang": 1.929, "bond_order": 0.48, "charge": -0.7, "hydrogen_bonds_accepted": 0, "angle_from_the_leaving_atom": 99}]}, {"point": "saddle 6", "what": "Between the two ends of its descents, H20 moves from O12 to O13.", "unstable_mode_per_cm": "531i", "that_mode_mostly_changes": ["O13–H20", "O12–H20"], "free_energy_at_25_C_kJ_per_mol": {"ωB97M-V": -10.1, "PBE0-D3(BJ)": -13.8, "r²SCAN-D4": -27.0, "LC-ωPBE-D3(BJ)": -8.6, "ωB97M-V in C-PCM": 4.7}, "energy_without_thermal_terms_by_ωB97M-V_kJ_per_mol": -81.1, "centre": "Ge6", "centre's_charge": 1.88, "centre's_neighbours": [{"atoms": "Ge6–O5", "group": "O(Ge), which leaves", "length_ang": 1.778, "bond_order": 0.71, "charge": -0.93, "hydrogen_bonds_accepted": 0}, {"atoms": "Ge6–F7", "group": "F", "length_ang": 1.774, "bond_order": 0.62, "charge": -0.57, "hydrogen_bonds_accepted": 0, "angle_from_the_leaving_atom": 113}, {"atoms": "Ge6–F8", "group": "F", "length_ang": 1.81, "bond_order": 0.55, "charge": -0.61, "hydrogen_bonds_accepted": 0, "angle_from_the_leaving_atom": 98}, {"atoms": "Ge6–F9", "group": "F", "length_ang": 1.834, "bond_order": 0.51, "charge": -0.59, "hydrogen_bonds_accepted": 1, "angle_from_the_leaving_atom": 95}, {"atoms": "Ge6–O12", "group": "OH₂", "length_ang": 1.841, "bond_order": 0.61, "charge": -0.74, "hydrogen_bonds_accepted": 0, "angle_from_the_leaving_atom": 113}], "other_changing_bonds": [{"atoms": "O12–H20", "length_ang": 1.181, "bond_order": 0.45}, {"atoms": "O13–H20", "length_ang": 1.246, "bond_order": 0.39}]}, {"point": "intermediate 7", "what": "an adduct", "molecules": "Ge₂H₄O₅F₃⁻ + H₂O₂ + H₃O⁺ + H₂O", "free_energy_at_25_C_kJ_per_mol": {"ωB97M-V": -26.8, "PBE0-D3(BJ)": -31.4, "r²SCAN-D4": -41.2, "LC-ωPBE-D3(BJ)": -27.4, "ωB97M-V in C-PCM": -22.1}, "energy_without_thermal_terms_by_ωB97M-V_kJ_per_mol": -100.6, "centre": "Ge6", "centre's_charge": 1.87, "centre's_neighbours": [{"atoms": "Ge6–O5", "group": "O(Ge), which leaves", "length_ang": 1.781, "bond_order": 0.71, "charge": -0.93, "hydrogen_bonds_accepted": 0}, {"atoms": "Ge6–F7", "group": "F", "length_ang": 1.847, "bond_order": 0.49, "charge": -0.6, "hydrogen_bonds_accepted": 1, "angle_from_the_leaving_atom": 90}, {"atoms": "Ge6–F8", "group": "F", "length_ang": 1.77, "bond_order": 0.61, "charge": -0.58, "hydrogen_bonds_accepted": 0, "angle_from_the_leaving_atom": 115}, {"atoms": "Ge6–F9", "group": "F", "length_ang": 1.828, "bond_order": 0.52, "charge": -0.63, "hydrogen_bonds_accepted": 0, "angle_from_the_leaving_atom": 94}, {"atoms": "Ge6–O12", "group": "OH", "length_ang": 1.805, "bond_order": 0.69, "charge": -0.81, "hydrogen_bonds_accepted": 1, "angle_from_the_leaving_atom": 125}]}, {"point": "saddle 7", "what": "Between the two ends of its descents, Ge6–O10 forms and H21 moves from O12 to O5.", "unstable_mode_per_cm": "328i", "that_mode_mostly_changes": ["O12–H21", "O5–H21"], "free_energy_at_25_C_kJ_per_mol": {"ωB97M-V": -5.3, "PBE0-D3(BJ)": 2.9, "r²SCAN-D4": -21.0, "LC-ωPBE-D3(BJ)": 3.8, "ωB97M-V in C-PCM": -1.6}, "energy_without_thermal_terms_by_ωB97M-V_kJ_per_mol": -72.7, "centre": "Ge6", "centre's_charge": 1.82, "centre's_neighbours": [{"atoms": "Ge6–O5", "group": "OH(Ge), which leaves", "length_ang": 1.912, "bond_order": 0.51, "charge": -0.81, "hydrogen_bonds_accepted": 0}, {"atoms": "Ge6–F7", "group": "F", "length_ang": 1.808, "bond_order": 0.54, "charge": -0.61, "hydrogen_bonds_accepted": 0, "angle_from_the_leaving_atom": 87}, {"atoms": "Ge6–F8", "group": "F", "length_ang": 1.824, "bond_order": 0.51, "charge": -0.6, "hydrogen_bonds_accepted": 0, "angle_from_the_leaving_atom": 86}, {"atoms": "Ge6–F9", "group": "F", "length_ang": 1.79, "bond_order": 0.57, "charge": -0.61, "hydrogen_bonds_accepted": 0, "angle_from_the_leaving_atom": 94}, {"atoms": "Ge6–O10", "group": "OH(O)", "length_ang": 2.257, "bond_order": 0.23, "charge": -0.35, "hydrogen_bonds_accepted": 0, "angle_from_the_leaving_atom": 84}, {"atoms": "Ge6–O13", "group": "OH", "length_ang": 1.807, "bond_order": 0.71, "charge": -0.89, "hydrogen_bonds_accepted": 0, "angle_from_the_leaving_atom": 165}], "other_changing_bonds": [{"atoms": "O5–H21", "length_ang": 1.152, "bond_order": 0.47}, {"atoms": "O12–H21", "length_ang": 1.278, "bond_order": 0.35}]}, {"point": "intermediate 8", "what": "an adduct", "molecules": "Ge₂H₇O₇F₃ + 2 H₂O", "free_energy_at_25_C_kJ_per_mol": {"ωB97M-V": -22.8, "PBE0-D3(BJ)": -14.1, "r²SCAN-D4": -34.8, "LC-ωPBE-D3(BJ)": -15.9, "ωB97M-V in C-PCM": -21.0}, "energy_without_thermal_terms_by_ωB97M-V_kJ_per_mol": -96.3, "centre": "Ge6", "centre's_charge": 1.82, "centre's_neighbours": [{"atoms": "Ge6–O5", "group": "OH(Ge), which leaves", "length_ang": 2.013, "bond_order": 0.39, "charge": -0.78, "hydrogen_bonds_accepted": 0}, {"atoms": "Ge6–F7", "group": "F", "length_ang": 1.802, "bond_order": 0.55, "charge": -0.61, "hydrogen_bonds_accepted": 0, "angle_from_the_leaving_atom": 85}, {"atoms": "Ge6–F8", "group": "F", "length_ang": 1.804, "bond_order": 0.56, "charge": -0.61, "hydrogen_bonds_accepted": 0, "angle_from_the_leaving_atom": 174}, {"atoms": "Ge6–F9", "group": "F", "length_ang": 1.795, "bond_order": 0.56, "charge": -0.61, "hydrogen_bonds_accepted": 0, "angle_from_the_leaving_atom": 90}, {"atoms": "Ge6–O10", "group": "OH(O)", "length_ang": 2.08, "bond_order": 0.35, "charge": -0.36, "hydrogen_bonds_accepted": 0, "angle_from_the_leaving_atom": 87}, {"atoms": "Ge6–O13", "group": "OH", "length_ang": 1.817, "bond_order": 0.67, "charge": -0.86, "hydrogen_bonds_accepted": 1, "angle_from_the_leaving_atom": 86}]}, {"point": "saddle 8", "what": "Between the two ends of its descents, H20 moves from O10 to O12.", "unstable_mode_per_cm": "286i", "that_mode_mostly_changes": ["O12–H20", "O10–H20"], "free_energy_at_25_C_kJ_per_mol": {"ωB97M-V": -13.1, "PBE0-D3(BJ)": -8.2, "r²SCAN-D4": -30.8, "LC-ωPBE-D3(BJ)": -7.4, "ωB97M-V in C-PCM": -7.7}, "energy_without_thermal_terms_by_ωB97M-V_kJ_per_mol": -84.7, "note": "By ωB97M-V, with the thermal terms, it lies under a neighbouring minimum, and so is no barrier from that side.", "centre": "Ge6", "centre's_charge": 1.82, "centre's_neighbours": [{"atoms": "Ge6–O5", "group": "OH(Ge), which leaves", "length_ang": 2.048, "bond_order": 0.36, "charge": -0.78, "hydrogen_bonds_accepted": 0}, {"atoms": "Ge6–F7", "group": "F", "length_ang": 1.808, "bond_order": 0.54, "charge": -0.61, "hydrogen_bonds_accepted": 0, "angle_from_the_leaving_atom": 83}, {"atoms": "Ge6–F8", "group": "F", "length_ang": 1.808, "bond_order": 0.55, "charge": -0.62, "hydrogen_bonds_accepted": 0, "angle_from_the_leaving_atom": 174}, {"atoms": "Ge6–F9", "group": "F", "length_ang": 1.799, "bond_order": 0.55, "charge": -0.61, "hydrogen_bonds_accepted": 0, "angle_from_the_leaving_atom": 88}, {"atoms": "Ge6–O10", "group": "OH(O)", "length_ang": 2.022, "bond_order": 0.4, "charge": -0.39, "hydrogen_bonds_accepted": 0, "angle_from_the_leaving_atom": 88}, {"atoms": "Ge6–O13", "group": "OH", "length_ang": 1.825, "bond_order": 0.66, "charge": -0.86, "hydrogen_bonds_accepted": 1, "angle_from_the_leaving_atom": 89}], "other_changing_bonds": [{"atoms": "O10–H20", "length_ang": 1.169, "bond_order": 0.46}, {"atoms": "O12–H20", "length_ang": 1.254, "bond_order": 0.38}]}, "intermediate 5", "saddle 5", "the products' complex"], "barrier_at_25_C_kJ_per_mol": {"ωB97M-V": 46.6, "PBE0-D3(BJ)": 40.3, "r²SCAN-D4": 42.8, "LC-ωPBE-D3(BJ)": 45.2, "ωB97M-V in C-PCM": 47.0}}, "other_minima": [{"point": "intermediate 9", "what": "an adduct", "molecules": "Ge₂H₇O₆F₃ + H₂O₂ + H₂O", "free_energy_at_25_C_kJ_per_mol": {"ωB97M-V": -39.8, "PBE0-D3(BJ)": -33.8, "r²SCAN-D4": -53.0, "LC-ωPBE-D3(BJ)": -34.4, "ωB97M-V in C-PCM": -34.0}, "energy_without_thermal_terms_by_ωB97M-V_kJ_per_mol": -118.0, "centre": "Ge6", "centre's_charge": 1.83, "centre's_neighbours": [{"atoms": "Ge6–O5", "group": "O(Ge), which leaves", "length_ang": 1.82, "bond_order": 0.64, "charge": -0.94, "hydrogen_bonds_accepted": 0}, {"atoms": "Ge6–F7", "group": "F", "length_ang": 1.842, "bond_order": 0.49, "charge": -0.59, "hydrogen_bonds_accepted": 1, "angle_from_the_leaving_atom": 92}, {"atoms": "Ge6–F8", "group": "F", "length_ang": 1.805, "bond_order": 0.54, "charge": -0.62, "hydrogen_bonds_accepted": 0, "angle_from_the_leaving_atom": 91}, {"atoms": "Ge6–F9", "group": "F", "length_ang": 1.816, "bond_order": 0.54, "charge": -0.62, "hydrogen_bonds_accepted": 0, "angle_from_the_leaving_atom": 179}, {"atoms": "Ge6–O12", "group": "OH₂", "length_ang": 1.955, "bond_order": 0.45, "charge": -0.68, "hydrogen_bonds_accepted": 0, "angle_from_the_leaving_atom": 92}, {"atoms": "Ge6–O14", "group": "OH₂", "length_ang": 1.992, "bond_order": 0.42, "charge": -0.67, "hydrogen_bonds_accepted": 0, "angle_from_the_leaving_atom": 91}]}, {"point": "intermediate 10", "what": "an adduct", "molecules": "Ge₂H₇O₇F₃ + 2 H₂O", "free_energy_at_25_C_kJ_per_mol": {"ωB97M-V": -29.4, "PBE0-D3(BJ)": -22.8, "r²SCAN-D4": -44.8, "LC-ωPBE-D3(BJ)": -22.3, "ωB97M-V in C-PCM": -30.6}, "energy_without_thermal_terms_by_ωB97M-V_kJ_per_mol": -102.4, "centre": "Ge6", "centre's_charge": 1.82, "centre's_neighbours": [{"atoms": "Ge6–O5", "group": "O(Ge), which leaves", "length_ang": 1.805, "bond_order": 0.66, "charge": -0.94, "hydrogen_bonds_accepted": 0}, {"atoms": "Ge6–F7", "group": "F", "length_ang": 1.789, "bond_order": 0.57, "charge": -0.6, "hydrogen_bonds_accepted": 0, "angle_from_the_leaving_atom": 98}, {"atoms": "Ge6–F8", "group": "F", "length_ang": 1.819, "bond_order": 0.53, "charge": -0.59, "hydrogen_bonds_accepted": 1, "angle_from_the_leaving_atom": 96}, {"atoms": "Ge6–F9", "group": "F", "length_ang": 1.822, "bond_order": 0.53, "charge": -0.59, "hydrogen_bonds_accepted": 1, "angle_from_the_leaving_atom": 167}, {"atoms": "Ge6–O10", "group": "OH(O)", "length_ang": 2.1, "bond_order": 0.34, "charge": -0.36, "hydrogen_bonds_accepted": 0, "angle_from_the_leaving_atom": 87}, {"atoms": "Ge6–O13", "group": "OH₂", "length_ang": 1.953, "bond_order": 0.45, "charge": -0.68, "hydrogen_bonds_accepted": 0, "angle_from_the_leaving_atom": 87}]}], "ways_into_side_wells": [{"from": "intermediate 10", "to": "intermediate 3", "point": "saddle 9", "what": "Between the two ends of its descents, H18 moves from O10 to O12.", "unstable_mode_per_cm": "309i", "that_mode_mostly_changes": ["O12–H18", "O10–H18"], "free_energy_at_25_C_kJ_per_mol": {"ωB97M-V": -27.6, "PBE0-D3(BJ)": -22.4, "r²SCAN-D4": -47.9, "LC-ωPBE-D3(BJ)": -23.1, "ωB97M-V in C-PCM": -21.2}, "energy_without_thermal_terms_by_ωB97M-V_kJ_per_mol": -93.4, "note": "By ωB97M-V, with the thermal terms, it lies under a neighbouring minimum, and so is no barrier from that side.", "centre": "Ge6", "centre's_charge": 1.81, "centre's_neighbours": [{"atoms": "Ge6–O5", "group": "O(Ge), which leaves", "length_ang": 1.82, "bond_order": 0.64, "charge": -0.95, "hydrogen_bonds_accepted": 0}, {"atoms": "Ge6–F7", "group": "F", "length_ang": 1.801, "bond_order": 0.55, "charge": -0.61, "hydrogen_bonds_accepted": 0, "angle_from_the_leaving_atom": 97}, {"atoms": "Ge6–F8", "group": "F", "length_ang": 1.799, "bond_order": 0.56, "charge": -0.61, "hydrogen_bonds_accepted": 0, "angle_from_the_leaving_atom": 93}, {"atoms": "Ge6–F9", "group": "F", "length_ang": 1.833, "bond_order": 0.51, "charge": -0.59, "hydrogen_bonds_accepted": 1, "angle_from_the_leaving_atom": 171}, {"atoms": "Ge6–O10", "group": "OH(O)", "length_ang": 2.003, "bond_order": 0.42, "charge": -0.4, "hydrogen_bonds_accepted": 0, "angle_from_the_leaving_atom": 86}, {"atoms": "Ge6–O13", "group": "OH₂", "length_ang": 2.01, "bond_order": 0.4, "charge": -0.68, "hydrogen_bonds_accepted": 0, "angle_from_the_leaving_atom": 90}], "other_changing_bonds": [{"atoms": "O10–H18", "length_ang": 1.176, "bond_order": 0.45}, {"atoms": "O12–H18", "length_ang": 1.24, "bond_order": 0.39}], "other_imaginary_modes_counted_as_real_per_cm": ["18i"]}, {"from": "intermediate 8", "to": "intermediate 10", "point": "saddle 10", "what": "Between the two ends of its descents, H21 moves from O5 to O13 and H23 moves from O13 to O12.", "unstable_mode_per_cm": "530i", "that_mode_mostly_changes": ["O5–H21", "O13–H21"], "free_energy_at_25_C_kJ_per_mol": {"ωB97M-V": -8.7, "PBE0-D3(BJ)": -4.3, "r²SCAN-D4": -30.4, "LC-ωPBE-D3(BJ)": -4.1, "ωB97M-V in C-PCM": -10.1}, "energy_without_thermal_terms_by_ωB97M-V_kJ_per_mol": -72.8, "centre": "Ge6", "centre's_charge": 1.8, "centre's_neighbours": [{"atoms": "Ge6–O5", "group": "O(Ge), which leaves", "length_ang": 1.916, "bond_order": 0.49, "charge": -0.85, "hydrogen_bonds_accepted": 1}, {"atoms": "Ge6–F7", "group": "F", "length_ang": 1.83, "bond_order": 0.51, "charge": -0.6, "hydrogen_bonds_accepted": 0, "angle_from_the_leaving_atom": 86}, {"atoms": "Ge6–F8", "group": "F", "length_ang": 1.83, "bond_order": 0.52, "charge": -0.6, "hydrogen_bonds_accepted": 1, "angle_from_the_leaving_atom": 168}, {"atoms": "Ge6–F9", "group": "F", "length_ang": 1.8, "bond_order": 0.56, "charge": -0.61, "hydrogen_bonds_accepted": 0, "angle_from_the_leaving_atom": 96}, {"atoms": "Ge6–O11", "group": "OH(O)", "length_ang": 2.064, "bond_order": 0.36, "charge": -0.36, "hydrogen_bonds_accepted": 0, "angle_from_the_leaving_atom": 84}, {"atoms": "Ge6–O12", "group": "OH", "length_ang": 1.839, "bond_order": 0.65, "charge": -0.86, "hydrogen_bonds_accepted": 1, "angle_from_the_leaving_atom": 91}], "other_changing_bonds": [{"atoms": "O5–H21", "length_ang": 1.229, "bond_order": 0.39}, {"atoms": "O12–H23", "length_ang": 1.715, "bond_order": 0.11}, {"atoms": "O13–H21", "length_ang": 1.189, "bond_order": 0.43}]}, {"from": "intermediate 7", "to": "intermediate 9", "point": "saddle 11", "what": "Between the two ends of its descents, Ge6–O14 forms and H22 moves from O13 to O12.", "unstable_mode_per_cm": "72i", "that_mode_mostly_changes": ["Ge6–O14"], "free_energy_at_25_C_kJ_per_mol": {"ωB97M-V": -2.6, "PBE0-D3(BJ)": 4.2, "r²SCAN-D4": -13.4, "LC-ωPBE-D3(BJ)": 3.4, "ωB97M-V in C-PCM": 7.0}, "energy_without_thermal_terms_by_ωB97M-V_kJ_per_mol": -74.1, "centre": "Ge6", "centre's_charge": 1.86, "centre's_neighbours": [{"atoms": "Ge6–O5", "group": "O(Ge), which leaves", "length_ang": 1.806, "bond_order": 0.67, "charge": -0.91, "hydrogen_bonds_accepted": 1}, {"atoms": "Ge6–F7", "group": "F", "length_ang": 1.777, "bond_order": 0.61, "charge": -0.58, "hydrogen_bonds_accepted": 0, "angle_from_the_leaving_atom": 139}, {"atoms": "Ge6–F8", "group": "F", "length_ang": 1.809, "bond_order": 0.55, "charge": -0.61, "hydrogen_bonds_accepted": 0, "angle_from_the_leaving_atom": 90}, {"atoms": "Ge6–F9", "group": "F", "length_ang": 1.84, "bond_order": 0.5, "charge": -0.61, "hydrogen_bonds_accepted": 0, "angle_from_the_leaving_atom": 89}, {"atoms": "Ge6–O12", "group": "OH", "length_ang": 1.813, "bond_order": 0.66, "charge": -0.81, "hydrogen_bonds_accepted": 1, "angle_from_the_leaving_atom": 111}, {"atoms": "Ge6–O14", "group": "OH₂", "length_ang": 3.112, "bond_order": 0.05, "charge": -0.81, "hydrogen_bonds_accepted": 0, "angle_from_the_leaving_atom": 69}], "other_changing_bonds": [{"atoms": "O12–H22", "length_ang": 1.481, "bond_order": 0.21}, {"atoms": "O13–H22", "length_ang": 1.047, "bond_order": 0.61}]}], "net_reaction": {"about": "That bond's reaction with the neutral reagent, between separate molecules in the continuum with no explicit water, each at 1 mol/L but for water, which is pure. Against eight measured equilibria, ωB97M-V's net reactions are 28 kJ/mol (109%) too favourable for the four in which HF replaces a borate's OH, and 6 (47%) off on average for the rest.", "smiles": "OO + [OH][Ge]([OH])([OH])[O][Ge]([F])([F])[F] >> O[O][Ge]([F])([F])[F] + [OH][Ge]([OH])([OH])[OH]", "free_energy_at_25_C_kJ_per_mol": {"ωB97M-V": 24.4, "PBE0-D3(BJ)": 24.5, "r²SCAN-D4": 19.9, "LC-ωPBE-D3(BJ)": 28.1, "CCSD(T)": 23.4, "ωB97M-V in C-PCM": 25.6}, "energy_without_thermal_terms_by_ωB97M-V_kJ_per_mol": 31.9}, "other_saddles_or_held_points": {"about": "These are the structures' own B3LYP-D4 energies, with no thermal terms, above the reactants' complex. None is on the paths above.", "list": [{"between": ["intermediate 7", "an adduct"], "is_a_saddle": true, "energy_kJ_per_mol": -29.9, "changing_bonds_ang": ["Ge–O 2.78"]}, {"between": ["intermediate 10", "an adduct"], "is_a_saddle": true, "energy_kJ_per_mol": -26.1, "changing_bonds_ang": ["O–H 1.20", "O–H 1.21"]}, {"between": ["intermediate 8", "an adduct"], "is_a_saddle": true, "energy_kJ_per_mol": -20.3, "changing_bonds_ang": ["O–H 1.18", "O–H 1.24"]}, {"between": ["the products' complex", "intermediate 4"], "is_a_saddle": true, "energy_kJ_per_mol": -19.9, "changing_bonds_ang": ["O–Ge 3.10"]}, {"between": ["the products' complex", "intermediate 8"], "is_a_saddle": false, "energy_kJ_per_mol": -15.5, "changing_bonds_ang": ["O–Ge 3.58"]}]}, "starts_in_the_search": 9419, "series": ["Ge–OGe(OH)₃, with OH or F on the centre, in which what changes is the number of F groups on the centre", "MF₃–OM(OH)₃, in which what changes is the element M", "GeF₃–OGe(OH)₃ with each etchant"], "structures_ang": {"the separate cluster": ["O -0.801 -0.196 1.585", "Ge 0.491 0.680 0.755", "O 0.388 2.438 0.768", "O 2.125 0.389 1.344", "O 0.348 0.108 -0.941", "Ge -0.622 -1.066 -1.737", "F -0.204 -1.119 -3.414", "F -2.323 -0.745 -1.677", "F -0.423 -2.680 -1.141", "H -0.828 -0.021 2.542", "H -0.475 2.767 0.465", "H 2.325 -0.556 1.452"], "the reactants' complex": ["O -0.884 2.602 -0.113", "Ge -1.551 1.167 -0.872", "O -0.764 0.568 -2.318", "O -3.240 1.401 -1.318", "O -1.455 -0.126 0.420", "Ge -1.977 -1.766 0.446", "F -3.610 -2.020 -0.064", "F -1.840 -2.405 2.045", "F -1.020 -2.818 -0.557", "O 2.002 -2.323 0.891", "O 1.803 -2.218 -0.529", "O 1.827 0.307 -1.773", "O 1.740 2.139 0.330", "O 1.015 0.010 1.856", "H 0.095 2.519 0.055", "H 0.223 0.450 -2.166", "H -3.779 1.756 -0.591", "H 1.654 -1.455 1.237", "H 0.896 -2.562 -0.653", "H 1.882 -0.544 -1.286", "H 1.934 0.998 -1.084", "H 1.644 1.458 1.039", "H 2.366 2.802 0.660", "H 0.943 0.019 2.823", "H 0.095 0.041 1.522"], "held point 1": ["O 0.364 2.187 1.186", "Ge -0.764 1.224 0.250", "O -0.437 1.053 -1.474", "O -2.347 1.909 0.542", "O -0.672 -0.468 0.961", "Ge -1.354 -1.958 0.429", "F -0.845 -3.255 1.451", "F -0.946 -2.416 -1.189", "F -3.092 -1.990 0.478", "O 2.089 -1.098 1.472", "O 2.102 -1.957 0.316", "O 2.895 1.402 0.605", "O 2.074 0.004 -1.590", "O -4.316 0.474 -0.602", "H 1.314 1.974 0.987", "H 0.462 0.658 -1.627", "H -3.079 1.398 0.096", "H 2.118 -1.312 -0.441", "H 1.143 -0.843 1.540", "H 2.854 0.529 1.057", "H 3.690 1.850 0.933", "H 2.585 -0.077 -2.410", "H 2.551 0.656 -1.027", "H -4.110 -0.449 -0.374", "H -4.279 0.502 -1.571"], "intermediate 1": ["O -1.072 -1.242 0.133", "Ge 0.055 -0.460 1.252", "O 0.357 1.239 0.830", "O -0.558 -0.684 2.894", "O 1.597 -1.313 1.096", "Ge 2.711 -1.780 -0.178", "F 4.034 -2.279 0.915", "F 3.722 -0.529 -0.903", "F 2.564 -3.411 -0.821", "O 1.532 -1.255 -1.750", "O 0.339 -2.001 -2.013", "O 0.979 1.159 -1.833", "O -1.975 2.625 0.918", "O -2.970 0.481 -0.556", "H -1.827 -0.633 -0.133", "H -0.463 1.795 0.915", "H -0.035 -0.207 3.561", "H 1.275 -0.212 -1.836", "H -0.265 -1.755 -1.250", "H 0.178 1.335 -2.352", "H 0.733 1.332 -0.888", "H -1.970 3.496 0.489", "H -2.358 2.776 1.797", "H -3.858 0.241 -0.251", "H -2.725 1.282 -0.037"], "saddle 1": ["O -1.171 -1.302 0.137", "Ge -0.064 -0.534 1.286", "O 0.245 1.169 0.866", "O -0.718 -0.746 2.913", "O 1.474 -1.394 1.158", "Ge 2.613 -1.777 -0.134", "F 3.931 -2.288 0.970", "F 3.619 -0.452 -0.742", "F 2.533 -3.405 -0.811", "O 1.488 -1.217 -1.672", "O 0.334 -2.004 -1.991", "O 0.851 1.114 -1.742", "O -2.077 2.562 0.927", "O -3.091 0.411 -0.537", "H -1.913 -0.687 -0.146", "H -0.575 1.727 0.950", "H -0.206 -0.275 3.593", "H 1.193 -0.087 -1.750", "H -0.309 -1.782 -1.258", "H 0.653 1.295 -0.778", "H 1.610 1.672 -1.983", "H -2.054 3.439 0.511", "H -2.495 2.701 1.792", "H -2.802 1.231 -0.076", "H -3.069 0.629 -1.481"], "intermediate 2": ["O 0.824 1.572 1.124", "Ge 0.269 1.775 -0.571", "O 0.451 3.498 -0.913", "O 1.282 0.824 -1.648", "O -1.435 1.327 -0.674", "Ge -2.455 -0.036 -0.179", "F -2.148 -1.605 -1.008", "F -3.703 0.290 -1.441", "F -3.672 0.375 1.052", "O -1.152 0.034 2.311", "O -1.363 -0.813 1.166", "O 2.623 -0.478 1.414", "O 0.450 -1.775 -1.931", "O 0.804 -2.067 0.632", "H 0.933 2.415 1.598", "H 0.208 3.728 -1.825", "H 0.963 -0.102 -1.787", "H -0.526 -1.835 -1.911", "H -0.066 -1.583 0.882", "H 2.871 -0.623 2.341", "H 2.097 0.357 1.404", "H 0.754 -2.362 -2.641", "H -0.396 0.604 2.021", "H 0.807 -2.057 -0.378", "H 1.582 -1.464 0.959"], "saddle 2": ["O -1.175 -2.053 0.623", "Ge -0.999 -0.621 1.674", "O -2.381 0.491 1.531", "O -0.871 -1.064 3.385", "O 0.317 0.350 1.051", "Ge 1.989 -0.065 0.528", "F 3.146 -0.761 -0.650", "F 3.092 0.643 1.720", "F 1.884 -1.694 1.310", "O 1.799 1.472 -0.567", "O 2.984 1.861 -1.280", "O -2.414 1.708 -0.949", "O 0.391 -1.333 -1.467", "O -0.231 1.069 -2.096", "H -2.045 -2.481 0.688", "H -3.217 0.124 1.865", "H -0.239 -1.788 3.534", "H 0.547 1.401 -1.530", "H 3.095 1.151 -1.940", "H -2.483 2.667 -0.815", "H -2.458 1.310 -0.046", "H -0.254 -1.795 -0.885", "H 0.759 -1.996 -2.070", "H -1.112 1.343 -1.621", "H -0.124 0.062 -1.991"], "intermediate 3": ["O -1.561 1.956 0.595", "Ge -1.912 0.350 1.331", "O -2.865 -0.671 0.242", "O -3.001 0.537 2.715", "O -0.344 -0.249 1.804", "Ge 0.847 -1.401 1.035", "F 1.704 -1.720 2.589", "F 2.085 -2.399 0.108", "F -0.208 -2.860 1.198", "O 3.083 -0.027 -0.177", "O 1.891 0.161 0.627", "O -0.118 -1.218 -0.790", "O 0.753 2.058 -0.540", "O 0.643 0.534 -2.680", "H -2.332 2.389 0.191", "H -2.292 -1.023 -0.463", "H -2.656 1.153 3.381", "H 3.076 -0.996 -0.335", "H 0.669 1.658 -1.456", "H -0.227 -2.079 -1.228", "H 1.496 0.395 -3.123", "H 1.236 1.296 0.001", "H -0.186 2.099 -0.150", "H 0.231 -0.590 -1.483", "H -0.010 0.647 -3.390"], "saddle 3": ["O 2.163 1.519 -2.219", "Ge 1.547 1.228 -0.590", "O 2.922 1.400 0.504", "O 0.213 2.385 -0.338", "O 0.935 -0.456 -0.479", "Ge 0.446 -1.192 1.204", "F 0.220 0.540 1.812", "F 0.627 -2.848 0.503", "F 2.180 -1.151 1.769", "O -0.139 -1.894 2.849", "O -1.431 -1.374 3.229", "O -1.993 0.736 -1.180", "O -0.437 -1.034 -2.386", "O -1.462 -1.164 0.598", "H 1.470 1.793 -2.843", "H 2.956 0.648 1.127", "H -0.096 2.320 0.584", "H -2.881 1.099 -1.322", "H -1.211 -0.551 3.704", "H -1.398 1.493 -0.993", "H -1.169 -0.376 -2.224", "H 0.269 -0.814 -1.501", "H 0.001 -0.785 -3.219", "H -1.727 -0.405 -0.004", "H -2.005 -1.116 1.415"], "intermediate 4": ["O 0.734 -2.946 0.291", "Ge -0.128 -1.552 0.950", "O -1.603 -2.133 1.731", "O 1.103 -0.813 1.971", "O -0.580 -0.525 -0.491", "Ge -1.365 1.283 -0.264", "F -2.003 2.943 0.022", "F -1.175 1.504 -2.035", "F -3.008 0.561 -0.418", "O -1.380 0.771 1.571", "O -0.430 1.504 2.368", "O 2.413 0.726 -1.065", "O 0.449 2.025 -0.064", "O 0.867 -1.010 -2.600", "H 0.173 -3.511 -0.266", "H -2.117 -1.387 2.088", "H 0.783 0.014 2.384", "H 1.231 1.474 -0.451", "H 2.014 0.065 -1.673", "H -0.072 -0.729 -1.345", "H 2.849 0.203 -0.373", "H -1.000 2.030 2.959", "H 0.618 2.146 0.894", "H 1.094 -1.945 -2.730", "H 0.530 -0.696 -3.455"], "saddle 4": ["O -1.201 2.682 -1.338", "Ge -1.303 1.006 -0.795", "O -2.949 0.742 -0.204", "O -0.986 -0.279 -1.983", "O -0.371 0.719 0.748", "Ge 1.626 0.874 0.698", "F 1.426 2.630 1.067", "F 3.423 1.000 0.597", "F 1.625 0.422 2.441", "O 1.282 1.328 -1.127", "O 1.732 0.380 -2.124", "O -0.233 -2.310 -0.231", "O 1.734 -0.969 0.164", "O -1.403 -1.332 2.024", "H -0.294 2.883 -1.628", "H -3.615 0.776 -0.910", "H -0.085 -0.170 -2.366", "H 2.460 -1.461 0.579", "H -0.760 -0.011 1.327", "H 0.758 -1.675 -0.003", "H -0.651 -1.793 -0.963", "H 1.953 -0.417 -1.589", "H -1.009 -1.599 2.870", "H -0.799 -2.147 0.566", "H -2.360 -1.278 2.181"], "intermediate 5": ["O -0.830 2.213 -1.835", "Ge -1.500 0.886 -0.906", "O -3.186 1.132 -0.457", "O -1.413 -0.716 -1.684", "O -0.433 0.697 0.539", "Ge 1.639 0.974 0.708", "F 1.372 0.090 2.270", "F 3.418 1.153 1.007", "F 1.247 2.553 1.496", "O 1.882 -0.830 0.000", "O 2.337 -0.839 -1.368", "O -0.103 -2.341 -0.088", "O 1.632 1.749 -0.954", "O -1.354 -1.364 2.021", "H 0.149 2.218 -1.631", "H -3.367 2.039 -0.157", "H -2.169 -0.934 -2.255", "H 1.992 1.094 -1.581", "H -0.775 0.021 1.189", "H 0.763 -1.732 -0.026", "H -0.661 -1.882 -0.788", "H 3.286 -1.038 -1.269", "H -1.013 -1.510 2.918", "H -0.595 -2.161 0.769", "H -2.317 -1.473 2.080"], "saddle 5": ["O -1.057 2.158 -1.666", "Ge -1.869 0.886 -0.755", "O -3.623 1.112 -0.875", "O -1.584 -0.764 -1.400", "O -1.211 0.895 0.881", "Ge 2.056 1.039 0.562", "F 1.524 0.223 2.059", "F 3.803 1.265 0.751", "F 1.593 2.614 1.299", "O 2.182 -0.780 -0.061", "O 2.482 -0.855 -1.470", "O 0.046 -2.172 0.021", "O 1.541 1.644 -1.053", "O -1.225 -1.562 2.210", "H -0.084 2.100 -1.478", "H -3.906 2.001 -0.603", "H -0.567 -1.693 -0.633", "H 1.754 0.953 -1.710", "H -1.312 0.046 1.369", "H 0.922 -1.629 0.032", "H -1.726 -0.861 -2.356", "H 3.451 -0.970 -1.474", "H -0.741 -1.568 3.052", "H -0.396 -2.038 0.923", "H -2.051 -2.044 2.376"], "the products' complex": ["O -4.370 -0.915 0.811", "Ge -2.674 -0.585 0.458", "O -2.043 0.671 1.517", "O -1.793 -2.134 0.626", "O -2.348 -0.050 -1.210", "Ge 1.828 -0.326 0.407", "F 2.608 -0.342 2.038", "F 3.108 -1.455 -0.203", "F 0.604 0.875 1.035", "O 1.001 -0.521 -1.258", "O 0.231 0.600 -1.724", "O 2.959 1.207 -0.085", "O 0.784 -1.886 1.062", "O 1.620 2.912 -1.412", "H -4.913 -0.109 0.836", "H -1.075 0.791 1.380", "H -2.143 -2.703 1.334", "H 0.899 -2.036 2.017", "H 3.761 0.938 -0.565", "H -2.642 -0.689 -1.883", "H 2.499 1.951 -0.635", "H -0.705 0.356 -1.501", "H -0.203 -1.960 0.862", "H 0.974 2.210 -1.664", "H 2.033 3.200 -2.242"], "held point 2": ["O 1.906 -0.498 0.025", "Ge 0.621 -1.700 -0.096", "O 1.107 -3.138 0.806", "O 0.196 -2.100 -1.742", "O -0.851 -0.980 0.699", "Ge -1.308 -0.808 2.352", "F -1.961 0.766 2.650", "F -0.041 -1.066 3.503", "F -2.567 -1.915 2.791", "O 1.464 1.657 -1.648", "O 0.607 2.411 -0.768", "O -1.779 1.141 -0.999", "O -0.380 0.092 -3.162", "O 1.288 1.403 1.769", "H 1.775 0.114 0.808", "H 0.492 -3.882 0.692", "H -0.022 -1.292 -2.299", "H 1.711 0.869 -1.098", "H -0.291 1.995 -0.896", "H -2.598 1.588 -0.735", "H -1.653 0.407 -0.367", "H 0.360 0.669 -2.877", "H -1.119 0.431 -2.614", "H 1.046 1.950 0.988", "H 1.997 1.888 2.217"], "intermediate 6": ["O 1.443 -0.275 2.234", "Ge 0.779 -1.372 1.029", "O 1.584 -1.262 -0.565", "O 1.032 -3.035 1.572", "O -0.936 -1.130 0.702", "Ge -2.043 0.141 0.192", "F -3.501 -0.901 0.319", "F -2.704 1.193 1.455", "F -2.345 0.277 -1.562", "O -0.406 -0.610 -3.343", "O -0.040 -1.871 -2.753", "O -0.762 1.556 -0.084", "O 1.111 1.182 -1.773", "O 0.401 2.272 2.160", "H 1.074 0.641 2.203", "H 2.478 -1.642 -0.577", "H 0.822 -3.155 2.514", "H -1.208 -0.357 -2.836", "H 0.557 -1.618 -2.005", "H -0.017 1.413 -0.791", "H -0.216 2.485 2.880", "H 1.542 0.422 -1.326", "H 0.658 0.746 -2.527", "H -0.329 1.887 0.761", "H 1.026 3.014 2.122"], "saddle 6": ["O 1.550 -0.170 2.070", "Ge 1.022 -1.302 0.807", "O 1.526 -0.750 -0.824", "O 1.679 -2.892 1.198", "O -0.732 -1.325 0.779", "Ge -1.935 -0.016 0.773", "F -3.560 -0.558 1.235", "F -1.713 0.525 2.487", "F -2.478 -0.289 -0.957", "O -0.983 -0.487 -3.161", "O -0.129 -1.620 -2.911", "O -1.255 1.601 0.215", "O 0.227 1.498 -1.699", "O 0.601 2.454 1.828", "H 2.509 -0.196 2.228", "H 2.476 -0.865 -0.998", "H 1.568 -3.536 0.477", "H -1.636 -0.530 -2.421", "H 0.485 -1.299 -2.205", "H -0.584 1.565 -0.756", "H 0.326 2.785 2.697", "H 0.896 0.851 -1.363", "H -0.218 0.983 -2.417", "H -0.639 2.005 0.917", "H 0.996 1.569 2.001"], "intermediate 7": ["O -2.267 -0.637 -0.111", "Ge -0.870 -1.630 -0.595", "O -0.195 -0.832 -2.038", "O -1.265 -3.330 -0.881", "O 0.151 -1.615 0.825", "Ge 1.775 -0.967 1.165", "F 1.117 -0.128 2.673", "F 2.769 -1.981 2.222", "F 2.533 -1.760 -0.298", "O -1.636 1.448 1.458", "O -1.389 0.860 2.745", "O 2.365 0.653 0.629", "O 0.473 2.379 0.244", "O -0.011 1.887 -2.190", "H -2.913 -0.480 -0.821", "H 0.526 -1.327 -2.461", "H -1.823 -3.460 -1.666", "H -1.937 0.681 0.894", "H -0.465 0.513 2.670", "H 2.861 0.574 -0.204", "H -0.325 2.035 0.769", "H 1.245 1.745 0.438", "H 0.245 2.232 -0.762", "H -0.858 2.238 -2.507", "H -0.108 0.903 -2.198"], "saddle 7": ["O -0.281 -1.018 -1.847", "Ge -1.150 0.423 -1.250", "O -0.687 1.903 -2.067", "O -2.902 0.360 -1.399", "O -0.601 0.470 0.475", "Ge -1.163 -0.714 1.868", "F 0.209 -0.058 2.847", "F -2.282 -1.439 0.624", "F -2.384 0.427 2.510", "O 0.345 -2.128 0.960", "O 1.431 -1.709 0.115", "O 1.729 1.143 0.585", "O -1.431 -2.143 2.941", "O 2.015 2.308 -1.835", "H -0.158 -1.039 -2.811", "H 0.290 2.066 -2.041", "H -3.253 -0.341 -0.820", "H 1.930 1.578 -0.287", "H 0.933 -1.527 -0.728", "H 2.130 0.253 0.538", "H 0.488 0.834 0.566", "H 2.317 3.230 -1.850", "H -0.891 -2.063 3.743", "H 2.572 1.842 -2.480", "H 0.794 -2.659 1.644"], "intermediate 8": ["O -0.975 2.616 -1.545", "Ge -1.268 0.985 -0.951", "O -2.977 0.729 -0.612", "O -0.748 -0.339 -2.016", "O -0.321 0.707 0.565", "Ge 1.679 0.897 0.687", "F 1.519 -0.142 2.150", "F 3.479 0.887 0.797", "F 1.471 2.416 1.620", "O 1.807 -0.981 -0.198", "O 1.825 -1.077 -1.625", "O 0.148 -2.702 0.589", "O 1.581 1.710 -0.936", "O -1.468 -1.044 2.114", "H -0.002 2.740 -1.530", "H -3.379 1.453 -0.103", "H -1.052 -0.242 -2.935", "H 2.025 1.191 -1.626", "H -0.757 0.072 1.224", "H 1.109 -1.698 0.127", "H -0.356 -3.063 -0.157", "H 0.890 -0.838 -1.879", "H -1.286 -1.001 3.067", "H -0.510 -2.223 1.145", "H -2.436 -1.052 2.028"], "saddle 8": ["O -0.884 2.272 -1.783", "Ge -1.499 0.882 -0.905", "O -3.183 1.072 -0.424", "O -1.365 -0.682 -1.737", "O -0.431 0.667 0.541", "Ge 1.585 0.977 0.726", "F 1.356 0.048 2.259", "F 3.369 1.100 0.992", "F 1.220 2.547 1.526", "O 1.859 -0.880 -0.024", "O 2.291 -0.892 -1.393", "O -0.041 -2.380 -0.091", "O 1.593 1.720 -0.941", "O -1.369 -1.284 2.054", "H 0.099 2.277 -1.621", "H -3.384 1.966 -0.098", "H -2.048 -0.838 -2.411", "H 1.965 1.074 -1.569", "H -0.787 -0.011 1.196", "H 0.947 -1.610 -0.027", "H -0.600 -1.951 -0.787", "H 3.223 -1.166 -1.308", "H -1.041 -1.347 2.965", "H -0.538 -2.211 0.746", "H -2.336 -1.348 2.116"], "intermediate 9": ["O 0.848 -2.586 -0.375", "Ge -0.075 -1.636 0.828", "O 0.003 -2.610 2.309", "O -1.733 -1.492 0.188", "O 0.573 -0.052 1.136", "Ge 0.665 1.549 0.275", "F -0.325 0.924 -1.147", "F 1.675 2.227 1.610", "F 0.783 3.144 -0.586", "O 0.746 -0.700 -3.019", "O 1.914 -1.022 -2.241", "O -0.956 2.195 1.155", "O -3.033 0.771 0.916", "O 2.343 1.007 -0.654", "H 0.261 -0.075 -2.427", "H -0.323 -2.129 3.088", "H -2.205 -2.341 0.171", "H 1.511 -3.166 0.037", "H 1.571 -1.700 -1.588", "H -1.171 3.116 0.924", "H 2.751 1.739 -1.149", "H -1.824 1.630 1.039", "H -2.663 -0.099 0.623", "H 2.252 0.227 -1.295", "H -3.587 1.078 0.181"], "intermediate 10": ["O -0.586 -2.521 -0.869", "Ge 0.190 -2.246 0.718", "O -0.532 -3.306 1.941", "O 1.912 -2.658 0.706", "O -0.121 -0.548 1.029", "Ge 0.936 0.896 1.260", "F 0.851 0.990 3.045", "F 2.509 -0.018 1.265", "F 1.857 2.463 1.132", "O 1.153 0.934 -0.829", "O 1.284 2.230 -1.444", "O -0.735 -0.166 -2.139", "O -0.672 1.989 1.084", "O -2.451 1.230 -0.542", "H -0.506 -3.428 -1.207", "H -1.504 -3.303 1.909", "H 2.432 -1.844 0.862", "H 0.383 0.500 -1.370", "H 1.694 2.735 -0.708", "H -0.721 -1.114 -1.848", "H -0.643 -0.157 -3.105", "H -1.405 1.692 0.403", "H -0.493 2.935 0.942", "H -2.878 1.976 -0.993", "H -1.957 0.739 -1.242"], "saddle 9": ["O -0.834 -3.132 2.090", "Ge -0.828 -1.456 1.516", "O -1.748 -1.473 -0.019", "O -1.632 -0.489 2.770", "O 0.801 -0.955 1.113", "Ge 1.475 0.707 0.806", "F 1.318 1.334 2.487", "F 3.171 0.148 1.028", "F 2.075 2.333 0.208", "O 1.546 0.172 -1.123", "O 1.696 1.219 -2.105", "O -0.148 -1.253 -2.089", "O -0.390 1.397 0.509", "O -1.045 1.810 -1.933", "H -0.466 -3.225 2.984", "H -2.557 -2.010 0.003", "H -1.575 0.464 2.590", "H 0.716 -0.527 -1.577", "H 2.016 1.962 -1.543", "H 0.247 -2.115 -2.303", "H -0.827 -1.419 -1.371", "H -0.698 1.552 -0.459", "H -0.579 2.209 1.008", "H -0.150 1.663 -2.306", "H -1.586 1.085 -2.284"], "saddle 10": ["O -0.698 -1.656 2.669", "Ge 0.104 -1.823 1.106", "O -0.229 -3.496 0.649", "O 1.852 -1.475 1.139", "O -0.558 -0.722 -0.131", "Ge -1.184 1.071 0.120", "F -0.313 1.004 1.728", "F -1.412 2.869 0.375", "F -2.747 0.628 0.895", "O 0.763 2.948 -1.130", "O 0.629 1.577 -0.726", "O -1.832 1.113 -1.600", "O -1.078 -1.242 -2.412", "O 2.628 1.077 0.688", "H -0.755 -0.714 2.910", "H 0.305 -3.791 -0.107", "H 2.339 -2.018 1.782", "H 0.100 3.392 -0.554", "H 1.477 1.396 -0.121", "H -2.774 1.345 -1.603", "H -0.741 -1.124 -1.278", "H -0.294 -1.248 -2.989", "H -1.476 -0.323 -2.468", "H 2.460 0.126 0.910", "H 3.435 1.085 0.149"], "saddle 11": ["O -0.313 -2.624 0.464", "Ge -0.630 -1.248 -0.593", "O -2.348 -0.734 -0.623", "O -0.099 -1.835 -2.183", "O 0.270 0.234 -0.248", "Ge 0.456 1.016 1.370", "F 1.537 0.925 2.777", "F 1.568 2.240 0.636", "F -0.510 -0.357 2.123", "O 2.093 0.549 -2.253", "O 2.535 -0.815 -2.099", "O -0.906 2.171 1.684", "O -3.074 1.358 0.676", "O 2.807 -0.932 0.769", "H 1.467 0.646 -1.491", "H -2.989 -1.466 -0.631", "H -0.553 -1.395 -2.921", "H -0.311 -2.326 1.391", "H 1.722 -1.332 -2.317", "H -0.685 3.078 1.414", "H 3.648 -0.499 0.977", "H -2.198 1.748 1.095", "H -3.433 2.011 0.047", "H 2.764 -0.931 -0.210", "H -2.815 0.517 0.145"]}, "run_times": ["search by a learned potential (OrbMol-v2) plus a model of solvation (25 atoms): 590 s on 32 vCPUs (AMD EPYC).", "convergence of saddles, with the descents to their ends, by B3LYP-D4 in C-PCM water, in PySCF, 18 runs (25 atoms): 177 to 1,014 s each on 16 vCPUs (AMD EPYC, Intel Xeon).", "relaxation of the lowest candidates by B3LYP-D4 in C-PCM water, in PySCF, 13 runs (25 atoms): 121 to 1,054 s each on 16 vCPUs (AMD EPYC, Intel Xeon).", "vibrations by B3LYP-D4 in C-PCM water, in PySCF, 25 runs (25 atoms): 654 to 993 s each on 32 vCPUs (AMD EPYC, Intel Xeon).", "def2-TZVPD single points in PySCF, in four functionals in SMD water, and in ωB97M-V also in C-PCM and a vacuum, 29 runs (25 atoms): 543 to 1,064 s each on 8 vCPUs (AMD EPYC, Intel Xeon).", "search by a learned potential (OrbMol-v2) plus a model of solvation, 4 runs (12 to 25 atoms): 119 to 1,222 s each on 16 vCPUs (AMD EPYC).", "relaxed scan of a bond by B3LYP-D4 in C-PCM water, in PySCF (25 atoms): 1,192 s on 16 vCPUs (AMD EPYC).", "relaxation of the lowest candidates by B3LYP-D4 in C-PCM water, in PySCF (12 atoms): 267 s on 8 vCPUs (AMD EPYC).", "vibrations by B3LYP-D4 in C-PCM water, in PySCF (12 atoms): 195 s on 16 vCPUs (AMD EPYC).", "relaxation of the lowest candidates by B3LYP-D4 in C-PCM water, in PySCF, 4 runs (4 to 13 atoms): 19 to 130 s each on 4 vCPUs (AMD EPYC, Intel Xeon).", "vibrations by B3LYP-D4 in C-PCM water, in PySCF, 4 runs (4 to 13 atoms): 13 to 184 s each on 4 vCPUs (AMD EPYC, Intel Xeon).", "search by a learned potential (OrbMol-v2) plus a model of solvation, 3 runs (4 to 9 atoms): 60 to 198 s each on 4 vCPUs (AMD EPYC, Intel Xeon).", "def2-TZVPD single points in PySCF, in four functionals in SMD water, and in ωB97M-V also in C-PCM and a vacuum, 5 runs (4 to 13 atoms): 22 to 194 s each on 4 vCPUs (AMD EPYC, Intel Xeon)."]}